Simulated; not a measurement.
{"formula": "Li2Ba3I8", "space_group": "C2/m", "property": "orbital make-up of the electronic states", "method": {"name": "r²SCAN+rVV10, with Löwdin's projections of the states", "program": "our DFT code", "known_error": "In our tests on 61 crystals, our DFT code and VASP agreed within 0.05 eV on a centre and 1 point on a share nine times in ten, but another choice of orbitals often changes a share by 10 to 60% of itself, and typically moves a centre by 0.1 eV, or by 0.3 for an early metal's d and 0.7 for a metal's p."}, "notes": ["Our DFT code projects the states on free atoms' orbitals, made orthogonal by Löwdin's method, and our own script averages over energy, so counts and shares are approximate.", "A shell's centre is the mean energy of the middle 80% of its filled states, over all its element's atoms, and its marks are the means around their 10% and 90% points. Its count includes its share of the bonds, so a formally empty shell has one too.", "Energies are from the valence-band top, and states are counted down to −17 eV. A shell may have gaps between its marks, so its centre is a mean and needn't be a level. Weight in a distant band can pull a mark far out, and the centre too.", "The shares of the highest filled and the lowest empty state are means over any states that are degenerate with them. Those within 0.3 eV can differ, since a flatter band nearby can outweigh that state.", "The rest of the states lies in shells that aren't named, such as most elements' outer s, or in no orbital, as between the atoms. Most metals' empty p shells aren't projected on, so their neighbours' counts and shares take in part of that weight.", "The empty d shell of Ba is projected on for the shares, and not for the counts.", "The d shell of Ba is wide enough to take in part of the neighbours' states, so its weight in the filled states can be too high.", "These states are calculated without spin–orbit coupling, which would split Ba 5p and I 5p.", "The remaining notes are on the crystal's structure and ground state.", "The gap of a halide in r²SCAN+rVV10 is typically 25 to 35% too narrow, by our tests.", "With spin–orbit coupling a gap in r²SCAN+rVV10 is usually too narrow, so it needn't be nearer the real one than the gap without."], "values": {"filled_shells": {"Ba 5p": {"electrons_per_atom": 6.0, "centre_eV": -12.36, "lower_mark_eV": -12.7, "upper_mark_eV": -11.3}, "I 5p": {"electrons_per_atom": 5.7, "centre_eV": -1.23, "lower_mark_eV": -2.1, "upper_mark_eV": -0.4}}, "shares_within_0.3_eV_of_the_valence_band_top_percent": {"I 5p": 97, "Ba 5d": 2, "the rest": 1}, "shares_within_0.3_eV_of_the_conduction_band_bottom_percent": {"Ba 5d": 84, "I 5p": 5, "the rest": 12}, "shares_of_the_highest_filled_state_percent": {"I 5p": 99, "the rest": 1}, "shares_of_the_lowest_empty_state_percent": {"Ba 5d": 83, "I 5p": 4, "the rest": 14}}, "structure": {"cell": {"a": 14.695, "b": 10.095, "c": 8.618, "beta": 112.66}, "sites": [["Li", "4i", 0.3418, 0, 0.8846], ["Ba", "2a", 0, 0, 0], ["Ba", "4h", 0, 0.2664, 0.5], ["I", "4i", 0.1287, 0, 0.7392], ["I", "4i", 0.3645, 0, 0.2202], ["I", "8j", 0.1316, 0.2584, 0.2467]], "relaxed_in": "r²SCAN+rVV10", "starting_structure": "a calculated one from the Alexandria database"}, "ground_state": {"method": "r²SCAN+rVV10", "program": "our DFT code", "energy_above_hull_meV_per_atom": 98, "magnetic_order": "none"}, "notes_on_the_results": {"notes": ["The highest energy at which Ba 5p holds most of the states is −12.24 eV, and the next band begins 0.50 eV above that."]}, "run_times": {"this_property": ["Our DFT code, r²SCAN+rVV10 single point with density of states, 2 runs (13 atoms, 36 k-points, 7×7×7 k-mesh for the density of states): 55 to 83 s each on 16 vCPUs (Intel Xeon).", "Of these, the runs added for the analysis of the shells (methods run: r²SCAN+rVV10) used 15 vCPU-minutes.", "Of these, the runs added for the analysis of the band edges (methods run: r²SCAN+rVV10) used 22 vCPU-minutes.", "A calculation may also rest on runs that weren't added for it."]}}